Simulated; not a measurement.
{"formula": "ScHfRu", "space_group": "Amm2", "property": "electric field gradients and quadrupole couplings", "method": {"name": "r²SCAN", "program": "dft", "known_error": "In our tests on 74 crystals, 83 quadrupole couplings of various elements lay typically 10% from the measured ones, and within 25% four times in five, though small ones can be far off."}, "notes": ["The gradients are for atoms at rest. Vzz is the tensor's principal value of largest size. A coupling is the size of eQVzz/h, for the isotope's tabulated quadrupole moment Q (Stone, IAEA, INDC(NDS)-0833, 2021). A site's number counts its element's sites in the structure's order.", "Spin–orbit coupling is left out, which can move the gradients at and beside Hf. In our tests it moved some heavy elements' by next to nothing, and Bi's in Bi₂Se₃ by over half."], "values": {"sites": {"Sc1": {"Vzz_1e21_V_per_m2": 3.43, "asymmetry": 0.17, "Vzz_axis": "along a", "isotope": "45Sc", "quadrupole_coupling_size_MHz": 18.2, "highest_NQR_line_MHz": 3.9}, "Sc2": {"Vzz_1e21_V_per_m2": -1.67, "asymmetry": 0.31, "Vzz_axis": "along a", "isotope": "45Sc", "quadrupole_coupling_size_MHz": 8.87, "highest_NQR_line_MHz": 1.88}, "Hf1": {"Vzz_1e21_V_per_m2": -8.32, "asymmetry": 0.26, "isotope": "177Hf", "quadrupole_coupling_size_MHz": 678, "highest_NQR_line_MHz": 144}, "Hf2": {"Vzz_1e21_V_per_m2": 25.7, "asymmetry": 0.08, "isotope": "177Hf", "quadrupole_coupling_size_MHz": 2095, "highest_NQR_line_MHz": 449}, "Ru1": {"Vzz_1e21_V_per_m2": -4.61, "asymmetry": 0.74, "isotope": "101Ru", "quadrupole_coupling_size_MHz": 51.3, "highest_NQR_line_MHz": 14.1}, "Ru2": {"Vzz_1e21_V_per_m2": -5.71, "asymmetry": 0.32, "isotope": "101Ru", "quadrupole_coupling_size_MHz": 63.5, "highest_NQR_line_MHz": 18.7}}}, "structure": {"cell": {"a": 4.759, "b": 3.286, "c": 14.396}, "sites": [["Sc", "2a", 0, 0, 0], ["Sc", "2b", 0.5, 0, 0.1454], ["Hf", "2a", 0, 0, 0.2961], ["Hf", "2b", 0.5, 0, 0.4457], ["Ru", "2a", 0, 0, 0.6491], ["Ru", "2b", 0.5, 0, 0.804]], "relaxed_in": "r²SCAN", "starting_structure": "a calculated one from the Alexandria database"}, "ground_state": {"method": "r²SCAN", "program": "dft", "energy_above_hull_meV_per_atom": 87, "magnetic_order": "none"}, "notes_on_the_results": {"notes": ["At Hf1, Hf2, Ru1 and Ru2, a coarser mesh of k-points may change the gradient by up to a quarter, or by 0.04 × 10²¹ V/m² where it is small."]}, "run_times": {"this_property": ["r²SCAN single point with electric field gradients, 2 runs (6 atoms): 22 s (1,800 k-points) and 50 s (3,600 k-points) on 16 vCPUs."]}}